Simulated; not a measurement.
{"material": "amorphous SiO₂/largely crystalline HfO₂ with an oxide layer of 75% La and 25% Zr", "family": "dipole layers between amorphous silica and largely crystalline hafnia", "design": {"dopant": "La", "codopant": "Zr", "share": 25}, "added_cations_1e14_per_cm2": {"La": 5.44, "Zr": 1.81}, "method": "Learned potentials made this structure. NEP89 quenched the two films, and PET-MAD relaxed them, and then, with every mass set to 25 u, melted the middle of the stack at 5000 K, held it at 3200 K for 4.5 ps, cooled it to 1400 K in 9 ps and then to 100 K, and relaxed it. r²SCAN at 500 eV (PAW, Γ point, dipole correction) then relaxed it for up to 12 steps, towards 0.12 eV/Å. Atoms tagged 0 stayed where the potentials put them, and those tagged 2 moved as one body. The undoped stacks' and crystalline oxides' values were calculated beforehand in the DFT code, with the same PAW files. A threshold shift is the vacuum step of a blank, which is the same stack with a layer of HfO₂, less this stack's.", "check_against_measurements": "This method missed its check: for six elements, differences between mean shifts were 0.32 V off, where 0.25 was allowed and predicting no change gives 0.44. That supports a large change's direction, and not its size. The other quantities are unchecked. No measured shift was compared for Zr.", "limits": "There is no silicon channel, gate metal or fixed charge, and the layer was put at the interface by hand. The potentials have no explicit long-range electrostatics. PET-MAD's energies favour large dipoles more than r²SCAN's do, so it probably exaggerates differences between layers. The slab's free faces can set its gap. The melt's height is fixed by an assumed volume for each oxide, which the added thickness mostly repeats.", "note": "This is one small glass. Its step scatters from glass to glass by 0.6 to 1.2 V, depending on the layer, so only the mean of many is a prediction. A state's shares are as the DFT code divides it among the atoms, and another division would give other shares.", "zero_of_the_shifts": "The blank only adds HfO₂ to HfO₂, which should shift nothing, yet its vacuum step lies 0.26 ± 0.05 V from that of the stack with no layer, for an unknown cause. So the zero of these shifts is unsure by about that much, and those from the blank were mostly more negative than the measured ones.", "threshold_shift_of_all_cells_V": {"mean": -0.582, "standard_error": 0.071, "cells": 128, "mean_from_the_stack_with_no_layer": -0.317}, "r2SCAN": {"vacuum_step_hafnia_less_silica_eV": -0.677, "slab_gap_eV": 4.355, "highest_filled_state_shares": {"O": 0.94, "Si": 0.01, "Hf": 0.02, "Zr": 0.0, "La": 0.03}, "lowest_empty_state_shares": {"O": 0.34, "Si": 0.01, "Hf": 0.06, "Zr": 0.35, "La": 0.24}, "threshold_shift_V": -0.751, "largest_force_left_eV_per_angstrom": 0.104, "dopants": {"La": {"effective_coordination_number": 5.47, "oxygen_bond_angstrom": 2.431, "share_of_its_oxygens_on_Si": 0.43, "share_of_its_oxygens_on_Hf": 0.64}, "Zr": {"effective_coordination_number": 5.0, "oxygen_bond_angstrom": 2.072, "share_of_its_oxygens_on_Si": 0.64, "share_of_its_oxygens_on_Hf": 0.36}}, "Si_O_Si_bridges": 40, "oxygens_on_one_Si": 16, "O_O_bonds": 0}, "structure_from_the_learned_potentials": {"cell_angstrom": [10.5, 10.5, 29.0], "elements": "O Si Si Si O O O Si O O O Si Si O Si O Si Si Si O Si O O Si O O O Si Si O O O O O Si O O Si O O Si O O O O Si O O Si O O O O Si O Si O O O Si Si O O Si O O O O O O O O O O O O O O O Hf O O O Hf O O O Hf O O Hf O Hf O O O O Hf O O O Hf O O Hf O O Hf Hf Hf O O O Hf O Hf O O O O O Hf Hf Hf Hf O O O Hf Hf O O Hf O O O Hf Hf Hf O Hf O O O Zr O O O Zr La O O O O La O La O La La La O O O O", "tags": "001111000001101110010001101001100011101001111100110101001111100011011110122121111112121212212111211222211221211221212212121221111222122211212221111111111111111111111", "positions_angstrom": [[3.377, 3.662, 5.75], [4.443, 4.417, 6.733], [7.057, 6.438, 8.974], [7.883, 10.047, 15.209], [4.398, 6.918, 11.139], [4.114, 8.737, 13.165], [4.053, 10.207, 8.198], [3.452, 9.07, 7.195], [10.32, 10.194, 5.563], [0.429, 7.787, 6.846], [9.6, 4.135, 7.061], [3.724, 8.31, 11.671], [4.833, 0.047, 9.571], [0.727, 4.237, 5.106], [10.243, 4.685, 16.35], [4.854, 1.687, 9.722], [0.763, 7.141, 11.097], [1.226, 7.245, 8.195], [0.24, 4.218, 8.18], [4.063, 3.862, 14.421], [5.361, 7.169, 6.678], [0.87, 9.965, 8.018], [9.397, 2.346, 5.072], [8.322, 7.784, 11.507], [0.527, 1.02, 10.12], [4.699, 8.564, 6.291], [7.809, 1.384, 11.018], [9.644, 3.925, 5.474], [10.428, 0.563, 8.693], [2.073, 7.924, 11.708], [8.998, 10.388, 9.135], [4.219, 6.012, 6.611], [7.773, 5.666, 7.705], [6.551, 6.678, 5.686], [1.62, 1.833, 11.055], [5.14, 2.13, 16.128], [10.146, 3.822, 9.621], [0.819, 9.331, 6.518], [1.699, 4.402, 19.837], [2.749, 7.837, 8.033], [1.814, 3.294, 5.952], [8.097, 7.232, 9.962], [2.188, 0.806, 12.152], [3.027, 1.948, 17.985], [5.587, 5.193, 12.712], [5.475, 3.84, 13.643], [6.019, 4.172, 6.341], [0.948, 5.666, 8.291], [7.821, 10.48, 10.232], [6.401, 10.147, 9.534], [9.992, 1.498, 7.44], [9.977, 7.801, 11.86], [1.41, 1.772, 5.542], [3.994, 3.086, 9.623], [2.364, 9.515, 6.067], [7.235, 5.285, 6.196], [4.25, 4.174, 10.8], [2.521, 2.522, 9.91], [0.644, 7.734, 9.612], [10.308, 4.104, 11.236], [5.147, 5.472, 11.168], [4.112, 3.984, 8.258], [5.928, 7.349, 8.206], [10.37, 1.303, 5.858], [6.306, 5.458, 10.032], [0.874, 3.043, 11.827], [1.483, 3.366, 7.55], [8.104, 9.399, 11.428], [4.112, 9.591, 10.706], [8.929, 3.88, 12.037], [5.741, 2.462, 12.821], [8.346, 4.826, 5.079], [10.378, 1.959, 18.185], [3.401, 5.582, 22.11], [10.4, 0.331, 22.107], [5.029, 1.766, 20.172], [6.9, 8.11, 21.92], [5.266, 6.069, 16.006], [0.071, 4.781, 17.958], [3.39, 3.125, 19.723], [5.185, 6.821, 20.308], [1.79, 6.76, 16.363], [7.14, 0.631, 14.2], [10.401, 4.108, 23.496], [1.671, 7.195, 20.142], [8.649, 2.815, 23.867], [8.687, 6.972, 20.341], [1.65, 1.445, 22.39], [3.632, 7.031, 18.231], [5.15, 8.067, 23.876], [3.401, 4.107, 23.493], [0.562, 10.092, 16.941], [5.152, 1.444, 22.39], [9.09, 3.527, 16.068], [1.673, 1.782, 20.237], [9.318, 9.282, 14.814], [3.399, 2.856, 21.907], [0.29, 8.163, 16.088], [2.931, 9.75, 18.856], [1.654, 5.255, 23.927], [3.4, 0.329, 22.104], [8.65, 6.7, 22.407], [1.65, 2.814, 23.861], [6.644, 4.073, 17.67], [1.762, 6.001, 18.332], [8.651, 0.011, 23.924], [10.401, 5.584, 22.114], [6.925, 7.88, 19.734], [10.399, 9.364, 23.503], [3.177, 3.193, 16.089], [5.118, 4.261, 19.675], [5.15, 2.813, 23.862], [10.393, 2.86, 21.909], [6.834, 3.083, 19.748], [5.151, 5.254, 23.926], [10.19, 8.195, 19.819], [10.391, 8.111, 21.921], [8.648, 8.068, 23.882], [9.627, 1.346, 13.465], [6.899, 2.858, 21.907], [1.443, 8.738, 14.575], [8.65, 1.448, 22.393], [1.51, 0.55, 18.547], [5.153, 6.696, 22.404], [6.902, 4.107, 23.495], [8.623, 1.56, 20.275], [4.21, 9.837, 15.899], [8.573, 4.078, 19.831], [8.852, 0.541, 18.591], [3.4, 9.363, 23.499], [6.902, 5.583, 22.112], [1.652, 0.01, 23.921], [10.384, 3.359, 19.743], [5.149, 0.01, 23.922], [1.648, 8.068, 23.874], [8.652, 5.256, 23.928], [5.246, 5.631, 18.015], [3.689, 8.201, 19.859], [6.901, 9.362, 23.502], [3.302, 4.509, 17.733], [1.651, 6.697, 22.404], [6.901, 0.33, 22.107], [3.398, 8.108, 21.919], [6.782, 6.853, 18.094], [7.089, 2.715, 16.362], [9.711, 6.141, 15.748], [8.337, 9.167, 18.977], [0.206, 7.5, 18.071], [7.928, 2.201, 12.778], [7.349, 6.585, 15.01], [1.123, 3.91, 15.794], [2.433, 1.578, 15.218], [0.065, 10.135, 19.597], [7.059, 1.628, 18.273], [4.327, 0.605, 14.027], [0.581, 5.565, 11.327], [0.373, 9.854, 12.907], [6.859, 3.87, 14.564], [0.127, 1.651, 15.541], [3.664, 7.712, 15.38], [4.942, 0.324, 17.879], [7.6, 7.12, 12.736], [5.422, 9.25, 19.52], [6.924, 8.83, 15.628], [8.338, 0.65, 16.422]]}, "structure_after_r2SCAN": {"cell_angstrom": [10.5, 10.5, 29.0], "elements": "O Si Si Si O O O Si O O O Si Si O Si O Si Si Si O Si O O Si O O O Si Si O O O O O Si O O Si O O Si O O O O Si O O Si O O O O Si O Si O O O Si Si O O Si O O O O O O O O O O O O O O O Hf O O O Hf O O O Hf O O Hf O Hf O O O O Hf O O O Hf O O Hf O O Hf Hf Hf O O O Hf O Hf O O O O O Hf Hf Hf Hf O O O Hf Hf O O Hf O O O Hf Hf Hf O Hf O O O Zr O O O Zr La O O O O La O La O La La La O O O O", "tags": "001111000001101110010001101001100011101001111100110101001111100011011110122121111112121212212111211222211221211221212212121221111222122211212221111111111111111111111", "positions_angstrom": [[3.377, 3.662, 5.75], [4.443, 4.417, 6.733], [7.049, 6.439, 8.963], [7.851, 10.41, 15.062], [4.324, 7.038, 10.918], [4.164, 8.805, 13.056], [4.053, 10.207, 8.198], [3.452, 9.07, 7.195], [10.32, 10.194, 5.563], [0.429, 7.787, 6.846], [9.6, 4.135, 7.061], [3.691, 8.391, 11.592], [4.821, 0.101, 9.554], [0.727, 4.237, 5.106], [10.321, 5.116, 16.13], [4.845, 1.737, 9.724], [0.75, 7.208, 11.082], [1.226, 7.245, 8.195], [0.24, 4.218, 8.18], [4.078, 4.259, 14.239], [5.361, 7.169, 6.678], [0.87, 9.965, 8.018], [9.397, 2.346, 5.072], [8.288, 7.864, 11.506], [0.498, 1.034, 10.134], [4.699, 8.564, 6.291], [7.786, 1.492, 10.849], [9.644, 3.925, 5.474], [10.428, 0.563, 8.693], [2.047, 8.015, 11.668], [8.993, 10.382, 9.083], [4.219, 6.012, 6.611], [7.773, 5.666, 7.705], [6.551, 6.678, 5.686], [1.597, 1.903, 11.026], [5.218, 2.557, 15.921], [10.151, 3.83, 9.613], [0.819, 9.331, 6.518], [1.767, 4.875, 19.627], [2.749, 7.837, 8.033], [1.814, 3.294, 5.952], [8.041, 7.242, 9.989], [2.175, 0.912, 12.142], [3.134, 2.4, 17.753], [5.583, 5.446, 12.525], [5.502, 4.148, 13.497], [6.019, 4.172, 6.341], [0.948, 5.666, 8.291], [7.809, 10.54, 10.165], [6.378, 10.167, 9.512], [9.992, 1.498, 7.44], [9.943, 7.828, 11.832], [1.41, 1.772, 5.542], [3.968, 3.124, 9.624], [2.364, 9.515, 6.067], [7.235, 5.285, 6.196], [4.131, 4.268, 10.762], [2.496, 2.53, 9.857], [0.608, 7.765, 9.582], [10.326, 4.192, 11.208], [5.052, 5.585, 11.022], [4.112, 3.984, 8.258], [5.928, 7.349, 8.206], [10.37, 1.303, 5.858], [6.234, 5.431, 9.924], [0.889, 3.128, 11.805], [1.483, 3.366, 7.55], [8.146, 9.494, 11.375], [4.045, 9.714, 10.682], [8.932, 4.029, 11.971], [5.712, 2.74, 12.696], [8.346, 4.826, 5.079], [10.474, 2.444, 17.892], [3.495, 6.1, 21.841], [10.494, 0.849, 21.838], [5.12, 2.24, 19.917], [6.994, 8.627, 21.651], [5.292, 6.435, 15.878], [0.141, 5.228, 17.736], [3.47, 3.598, 19.479], [5.281, 7.291, 20.003], [1.791, 7.139, 16.159], [7.091, 0.813, 13.918], [10.495, 4.626, 23.227], [1.757, 7.689, 19.91], [8.743, 3.332, 23.598], [8.776, 7.484, 20.084], [1.744, 1.963, 22.121], [3.677, 7.498, 17.978], [5.244, 8.585, 23.607], [3.495, 4.625, 23.224], [0.497, 10.568, 16.724], [5.246, 1.962, 22.121], [9.16, 3.975, 15.845], [1.761, 2.253, 19.965], [9.203, 9.477, 14.701], [3.493, 3.374, 21.638], [0.291, 8.567, 15.904], [2.986, 10.21, 18.588], [1.748, 5.772, 23.658], [3.494, 0.847, 21.835], [8.744, 7.218, 22.138], [1.744, 3.332, 23.592], [6.709, 4.54, 17.49], [1.813, 6.45, 18.144], [8.745, 0.529, 23.655], [10.495, 6.102, 21.846], [7.033, 8.368, 19.447], [10.494, 9.882, 23.234], [3.24, 3.622, 15.92], [5.204, 4.729, 19.507], [5.244, 3.331, 23.593], [10.487, 3.378, 21.64], [6.934, 3.549, 19.498], [5.245, 5.771, 23.657], [10.279, 8.718, 19.58], [10.486, 8.629, 21.652], [8.742, 8.586, 23.613], [9.561, 1.513, 13.284], [6.993, 3.375, 21.638], [1.416, 9.171, 14.396], [8.744, 1.965, 22.124], [1.59, 1.037, 18.263], [5.247, 7.214, 22.135], [6.996, 4.624, 23.226], [8.76, 2.066, 19.992], [4.151, 10.238, 15.696], [8.651, 4.576, 19.591], [8.972, 1.02, 18.292], [3.495, 9.88, 23.23], [6.996, 6.1, 21.843], [1.746, 0.528, 23.652], [10.444, 3.821, 19.485], [5.243, 0.527, 23.653], [1.742, 8.586, 23.605], [8.746, 5.773, 23.659], [5.297, 6.096, 17.912], [3.765, 8.694, 19.592], [6.995, 9.88, 23.233], [3.391, 4.949, 17.575], [1.745, 7.215, 22.135], [6.995, 0.847, 21.838], [3.492, 8.625, 21.65], [6.894, 7.288, 17.829], [7.158, 3.183, 16.177], [9.772, 6.571, 15.561], [8.436, 9.655, 18.702], [0.269, 7.948, 17.869], [7.849, 2.36, 12.598], [7.391, 7.065, 15.12], [1.197, 4.362, 15.566], [2.48, 2.012, 15.069], [0.162, 10.641, 19.353], [7.164, 2.078, 18.038], [4.226, 0.892, 13.818], [0.626, 5.626, 11.282], [0.209, 10.025, 12.719], [6.893, 4.198, 14.374], [0.188, 2.103, 15.238], [3.687, 8.045, 15.27], [5.034, 0.767, 17.608], [7.548, 7.331, 12.775], [5.504, 9.711, 19.255], [6.846, 9.33, 15.691], [8.373, 1.126, 16.114]]}, "run_times": ["melt and quench of 2 cells with the learned potential PET-MAD, 64 runs (165 atoms): 2,070 to 5,464 s each on 4 vCPUs (AMD EPYC, Intel Xeon).", "r²SCAN relaxation, 128 runs (165 atoms): 116 to 907 s each on 16 vCPUs (AMD EPYC, Intel Xeon).", "HSE06 single point, 4 runs (165 atoms): 551 to 879 s each on 16 vCPUs (AMD EPYC, Intel Xeon)."]}